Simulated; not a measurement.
{"formula": "Cu2ZnGeSe2S2", "space_group": "Pmn2_1", "property": "spontaneous polarisation and its reversal", "method": {"name": "r²SCAN, with a search for a non-polar structure from which the Berry phase could be followed, at 0 K", "program": "The DFT code, with our own scripts for that search", "known_error": "In our tests on eight crystals a second program repeated the reference's energy within about 4 meV per atom, but those references all had sound paths to their crystals, and lay less than 200 meV per atom above them."}, "notes": ["The reference was relaxed with its symmetry held, and is given with its own axes, origin and order of sites.", "The search went on to far references, which take a large shear, or a shift of over 1.2 Å for some atom or 0.56 Å as a root mean square.", "Of four far references that were found, DFT was given only the one that a learned potential, PET-OMat, chose after relaxing each itself. No value here is the potential's.", "The remaining notes are on the crystal's structure and ground state.", "r²SCAN puts Cu's and Ag's filled d levels too high, so such a compound's gap is typically 0.6 to 1.1 eV too narrow, and can close."], "caution": "Some of these results are doubtful; see the notes after them.", "structure": {"cell": {"a": 7.672, "b": 6.646, "c": 6.309}, "sites": [["Cu", "4b", 0.249, 0.1895, 0], ["Zn", "2a", 0, 0.3541, 0.485], ["Ge", "2a", 0, 0.6616, 0.9889], ["Se", "4b", 0.2479, 0.8385, 0.1195], ["S", "2a", 0, 0.3431, 0.1126], ["S", "2a", 0, 0.6768, 0.6288]], "relaxed_in": "r²SCAN", "starting_structure": "a calculated one from the Materials Project"}, "values": {"spontaneous_polarisation_μC_per_cm2": null, "switching_barrier_upper_bound_meV_per_atom": null, "polar_well_depth_upper_bound_meV_per_atom": null, "ideal_switching_field_upper_bound_MV_per_cm": null, "reference_energy_above_the_crystal_meV_per_atom": 225, "reference_structure": {"space_group": "Pmmn", "origin_choice": 2, "cell": {"a": 6.119, "b": 7.969, "c": 6.873}, "sites": [["Cu", "4e", 0.25, 0.5053, 0.194], ["Zn", "2a", 0.25, 0.25, 0.6437], ["Ge", "2b", 0.25, 0.75, 0.6625], ["Se", "4e", 0.25, 0.5008, 0.8462], ["S", "2a", 0.25, 0.25, 0.3204], ["S", "2b", 0.25, 0.75, 0.341]]}}, "ground_state": {"method": "r²SCAN", "program": "dft", "energy_above_hull_meV_per_atom": 7, "magnetic_order": "none"}, "notes_on_the_results": {"notes": ["No polarisation or barrier is given. The reference is a non-polar structure halfway to the reversed crystal, but it has no gap, or one under 0.15 eV, in r²SCAN (whose gaps are usually too narrow). Each atom is taken straight to a nearby place of its kind in the reversed copy, so routes on which a group turns far, and most on which layers slide, aren't tried.", "With no path to it, a reference this high says little of how firmly the crystal is polar, and no depth is given for the polar well.", "A far one, in space group Pmna, lies 212 meV per atom above the crystal. It gives no polarisation, since it has no gap, or one under 0.15 eV, in r²SCAN (whose gaps are usually too narrow).", "The remaining notes are on the crystal's structure and ground state.", "Learned potentials relaxed some other structures of this formula and put them higher, and DFT didn't calculate them, so one may still be lower."]}, "run_times": {"this_property": ["r²SCAN relaxation, 5 runs (16 atoms): from 18 s (150 k-points, 6 steps) to 31 s (280 k-points, 7 steps) on 16 vCPUs (AMD EPYC), summing to 2.0 min.", "The learned potential PET-OMat, screening of polarisation-switching paths (16 atoms, 4 paths): 20 s on 4 vCPUs (AMD EPYC).", "r²SCAN single point (16 atoms, 300 k-points): 11 s on 16 vCPUs (AMD EPYC).", "Together these used 36 vCPU-minutes."]}}